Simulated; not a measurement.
{"formula": "YNiZn11", "space_group": "C2/m", "property": "optical response and colour of a metal", "method": {"name": "r²SCAN", "program": "dft", "known_error": "In our tests on 21 metals, its reflectance near 633 nm missed the measured one by 4 percentage points in the median, but by 19 to 28 in copper, TiN and AuAl₂, and in an earlier test by 38 in VN."}, "notes": ["The spectrum is that of independent particles, without local fields or spin–orbit coupling. The free electrons' damping isn't calculated, but taken as 0.1 eV. The transitions between bands are smeared by 0.1 eV, and their lifetimes, which would smooth peaks and dips, are left out.", "A reflectance is a flat surface's at normal incidence, and the colour is that of its mirror reflection in daylight. They and ε are means over polarisations. The film is free-standing and has that mean ε, and the sunlight is AM1.5G. The sphere is far smaller than the wavelength, and a value for a range is a mean over photon energy. The dip is the lowest clear local minimum from 390 to 750 nm, and its place is only rough.", "The lowest plasmon is taken as the first energy at which ε₁ rises through zero with an ε₂ under 2, or under 5 if that zero is sharp. The strongest peak of energy loss can lie far higher. Over 8 eV ε₁ often grazes zero, so the plasmon can be many eV wide, and another zero could have counted. Its energy hasn't been tested against measurement."], "structure": {"cell": {"a": 5.007, "b": 12.371, "c": 6.662, "beta": 111.98}, "sites": [["Y", "2a", 0, 0, 0], ["Ni", "2d", 0, 0.5, 0.5], ["Zn", "2c", 0, 0, 0.5], ["Zn", "4e", 0.25, 0.25, 0], ["Zn", "8j", 0.105, 0.3924, 0.2217], ["Zn", "8j", 0.1956, 0.1727, 0.3586]], "relaxed_in": "r²SCAN", "starting_structure": "a calculated one from the Alexandria database"}, "values": {"unscreened_plasma_energy_of_free_electrons_eV": 5.14, "least_unscreened_plasma_energy_over_polarisations_eV": 4.73, "polarisation_of_plasmon_and_onset": "in the direction in which the crystal conducts best", "lowest_plasmon_eV": 12.6, "interband_onset_eV": null, "reflectance_percent": {"450 nm": 61, "550 nm": 57, "633 nm": 59, "650 nm": 59}, "permittivity_at_633_nm": {"ε1": -3.4, "ε2": 21}, "dip_in_reflectance": {"wavelength_nm": 550, "reflectance_percent": 57}, "interband_ε2": {"0.5 eV": 104, "0.75 eV": 55, "1 eV": 39, "1.25 eV": 30, "1.5 eV": 22, "2 eV": 21, "3 eV": 19, "5 eV": 6.2}, "plasmonic_quality_−ε1/ε2_at_633_nm": 0.16, "colour_CIELAB": {"L*": 81, "a*": 2, "b*": -2, "C*": 3}, "sunlight_absorbed_by_an_opaque_piece_percent": 33, "daylight_through_a_10_nm_film_percent": 20, "width_of_hyperbolic_range_eV": 0.0, "absorption_of_a_small_sphere_in_water_um2_per_um3": {"400 to 700 nm": 12, "700 to 1350 nm": 4.4}, "mean_interband_ε2_from_800_to_2500_nm": 45}, "ground_state": {"method": "r²SCAN", "program": "dft", "energy_above_hull_meV_per_atom": 21, "magnetic_order": "none"}, "notes_on_the_results": {"notes": ["The free electrons' plasma energy is 5.14 eV (5.8 at 4° from a, 4.9 nearly perpendicular to the ab plane and 4.7 along b). The plasmon is given for light polarised in the direction in which the crystal conducts best. With the transitions between bands, the lowest plasmon lies at 12.60 eV, where that polarisation's ε₁ rises through zero and ε₂, with the free electrons' part, is 0.85.", "For light polarised in the direction in which the crystal conducts best, the ε₂ of the transitions between bands is already over 1 at 0.3 eV, the lowest energy that is looked at, so no onset is given. A clear window, in which it stays under 1 just above the plasmon, is looked for only where the plasmon lies under 5 eV.", "At 633 nm, depending on the polarisation, the reflectance runs from 56 to 63%, a contrast of 7 points.", "The absorption of a small sphere of it in water has no strong, clear peak between 0.5 and 5 eV, but rises to 67 μm² per μm³ by 5 eV. The sphere's plasmon needs ε₁ near −3.5 and a small ε₂.", "From 2.05 eV to 2.34 eV, ε₁ is negative for one polarisation and positive for another. But to count as hyperbolic it has to be larger in size than ε₂ in both, and no such range is 0.05 eV wide. Within that stretch it comes nearest at 2.24 eV, where ε is −5.4 + 18i at 20° from a and 1.2 + 25i at 42° from c."]}, "run_times": {"this_property": ["r²SCAN single point with independent-particle optics (13 atoms, 375 k-points, 153 bands, k·p interpolation between the k-points): 73 s on 16 vCPUs (AMD EPYC)."]}}